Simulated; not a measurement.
{"formula": "BiAlO3", "space_group": "Pnma", "property": "spin–orbit splittings at the band edges", "method": {"name": "r²SCAN with spin–orbit coupling", "program": "dft", "known_error": "In our tests on 11 semiconductors with no atom heavier than tellurium, r²SCAN's split-off energies were typically 5% under the measured ones (in Carrier and Wei, arXiv:cond-mat/0403409), while its gaps are usually too narrow, and its spin splittings have had only one test against measurement (Sakano et al., arXiv:1205.3005)."}, "notes": ["The bands, and so the gap, were made self-consistent with spin–orbit coupling, with no atom moved.", "The crystal has an inversion, which with time reversal keeps every level twofold, so no band's spins are split.", "Coordinates of k are in the reciprocal axes of the conventional cell.", "The remaining notes are on the crystal's structure and ground state.", "With spin–orbit coupling a gap in r²SCAN is usually too narrow, so it needn't be nearer the real one than the gap without."], "caution": "The crystal's structure or ground state is in some doubt; see the notes after the results.", "structure": {"cell": {"a": 5.383, "b": 7.549, "c": 5.328}, "sites": [["Bi", "4c", 0.0397, 0.25, 0.494], ["Al", "4a", 0, 0, 0], ["O", "4c", 0.4845, 0.25, 0.563], ["O", "8d", 0.2192, 0.5329, 0.7188]], "relaxed_in": "r²SCAN", "starting_structure": "a calculated one from the Alexandria database"}, "values": {"r²SCAN_gap_without_the_coupling_eV": 2.86, "r²SCAN_gap_with_the_coupling_eV": 2.31, "valence_top_at": "near k = (0.35, 0, 0)", "conduction_bottom_at": "Γ", "valence_spin_splitting_meV": 0, "valence_spin_splitting_coefficient_α_eV_Å": 0, "conduction_spin_splitting_meV": 0, "conduction_spin_splitting_coefficient_α_eV_Å": 0}, "ground_state": {"method": "r²SCAN", "program": "dft", "energy_above_hull_meV_per_atom": 73, "magnetic_order": "none"}, "notes_on_the_results": {"notes": ["Without the coupling, neither edge is a threefold level that lies clear of the other bands, so no split-off energy is given.", "The remaining notes are on the crystal's structure and ground state.", "Another structure of this formula, one built by analogy with a form of BiGaO₃, in space group Pcca, lies 27 meV per atom below the crystal.", "Another structure of this formula, a measured one (COD 4002369) in space group R3c, lies 20 meV per atom below the crystal.", "Without spin–orbit coupling, a wide gap in r²SCAN of an oxide of Bi is typically within about 10% of the measured edge of absorption."]}, "run_times": {"this_property": ["r²SCAN+SOC single point with band energies (20 atoms, 54 k-points, with a search for the band edges over many further k-points): 15 s on 16 vCPUs (AMD EPYC)."]}}